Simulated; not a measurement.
{"formula": "Tm2Cu(SO4)2(TeO3)2", "space_group": "P-1", "property": "lattice thermal conductivity", "of": {"temperature_K": 600}, "method": {"name": "the phonons' Boltzmann equation with three-phonon, four-phonon and isotope scattering but none by spins, and wave-like tunnelling between branches, on forces from r²SCAN", "program": "Our DFT code, phono3py 4.13 and FourPhonon 1.3, with our own scripts for the force constants", "known_error": "In our test of r²SCAN near 300 K on 7 crystals with such strongly damped phonons, it was typically a factor of 1.4 from the measured value, and mostly too low. None of those was a metal or a magnet, or held hydrogen."}, "notes": ["The conductivity is a mean over directions, for the perfect lattice as it is at 0 K, whether or not that survives to this temperature.", "The force constants were fitted to the forces in 70 randomly displaced supercells, with Born charges found by perturbation theory in our DFT code with PBEsol+U, on the crystal as relaxed in that, with a U of 7 eV on Cu.", "The forces are those of the antiferromagnetic state that was calculated, at 0 K. Heat that the spins carry is left out, and so is their scattering of phonons. That scattering would lower the lattice's part, above all where the spins are disordered. In our test at 300 K, MnF₂, MnO and MnTe, and NiO and Fe₂O₃ with a U, came out at 0.7 to 1.4 times their measured conductivities, but Cr₂O₃ at 3.4 times.", "The strongest bonds set the cubic forces' share, which says little of a loosely held atom.", "The carriers' medians are weighted by the heat that each mode carries, and that of the free path needn't be the product of the other two. These medians follow whichever modes still carry the heat, so more scattering can raise them.", "Branches are counted from the lowest at each wavevector.", "The phonons' mesh has 315 wavevectors, and a listed mode's share of the heat is that of all its equivalent wavevectors together. The modes nearest Γ also stand for the longer waves that the mesh misses, so their shares, and those of the lowest frequencies, depend on the mesh. The four-phonon rates are sampled at random, so the lifetime and share of a mode that is scattered mostly that way can be far off.", "Tunnelling between branches is in the conductivity, and is left out of the shares of the heat and of the medians.", "The 4f levels of Tm, which scatter phonons and hold heat in a real crystal, are left out.", "An element's sites are numbered in the order in which the structure lists them.", "The heat capacity and the diffusivity too are the vibrations' alone.", "Wavevectors q are in the reciprocal axes of the conventional cell.", "Our tests of these vibrations against measurement had no crystal with a partly filled 4f shell in the core.", "The values leave out spin–orbit coupling.", "The remaining notes are on the crystal's structure and ground state.", "Tm is calculated as trivalent, with its 4f electrons held in the core, so their moment and levels are left out. Its PAW file is pslibrary's, regenerated with an added f projector that was set by agreement with VASP.", "Tm's empty 4f level may really lie below the conduction band, and narrow the gap.", "The ground state's values with spin–orbit coupling are our DFT code's without it, plus the changes that VASP finds in r²SCAN, since our DFT code can't add it with our PAW files that hold 4f electrons in the core.", "r²SCAN can choose the wrong magnetic order, or give one to a crystal that really has none."], "caution": "Some of these results are doubtful; see the notes after them.", "values": {"conductivity_W_per_m_K": 1.3, "conductivity_by_axis_W_per_m_K": {"a": 1.5, "b": 1.0, "c": 1.1}, "principal_conductivities_W_per_m_K": [0.9, 1.3, 1.6], "isotopically_pure_conductivity_W_per_m_K": 1.3, "conductivity_in_100_nm_grains_W_per_m_K": 1.2, "conductivity_by_axis_within_one_100_nm_grain_W_per_m_K": {"a": 1.4, "b": 0.95, "c": 0.96}, "frequency_below_which_heat_is_carried_in_100_nm_grains_cm-1": {"50%": 50, "90%": 465}, "percent_of_heat_by_the_lowest_three_branches_in_100_nm_grains": 67, "lattice_thermal_diffusivity_mm2_per_s": 0.44, "isochoric_heat_capacity_MJ_per_m3_K": 2.83, "heat_carriers": {"median_free_path_nm": 7.4, "median_speed_km_per_s": 2.3, "median_lifetime_ps": 3.0, "percent_of_heat_capacity_that_carries_half_the_heat": 0.76}, "frequency_below_which_heat_is_carried_cm-1": {"50%": 47, "90%": 412}, "percent_of_heat_by_frequency_cm-1": {"0 to 100": 75, "100 to 200": 9, "200 to 300": 4, "300 to 400": 2, "400 to 500": 3, "500 to 600": 1, "600 to 700": 3, "over 700": 3}, "percent_of_heat_by_branch": {"1": 29, "2": 26, "3": 16, "4": 2, "5": 2, "6": 1, "7 to 63": 25}, "modes_that_carry_the_most_heat": [{"branch": 3, "at": "q = (1/9, 0, 0)", "equivalent_wavevectors": 2, "frequency_cm-1": 36, "speed_km_per_s": 4.4, "lifetime_ps": 6.7, "percent_of_heat": 2.8}, {"branch": 1, "at": "q = (1/9, 0, 1/5)", "equivalent_wavevectors": 2, "frequency_cm-1": 25, "speed_km_per_s": 2.3, "lifetime_ps": 19, "percent_of_heat": 2.2}, {"branch": 2, "at": "q = (1/9, 0, 0)", "equivalent_wavevectors": 2, "frequency_cm-1": 22, "speed_km_per_s": 3.0, "lifetime_ps": 11, "percent_of_heat": 2.0}, {"branch": 3, "at": "q = (0, 1/7, 0)", "equivalent_wavevectors": 2, "frequency_cm-1": 31, "speed_km_per_s": 4.3, "lifetime_ps": 5.5, "percent_of_heat": 1.9}, {"branch": 1, "at": "q = (1/9, 1/7, 1/5)", "equivalent_wavevectors": 2, "frequency_cm-1": 24, "speed_km_per_s": 2.8, "lifetime_ps": 10, "percent_of_heat": 1.8}, {"branch": 2, "at": "q = (0, 1/7, 0)", "equivalent_wavevectors": 2, "frequency_cm-1": 19, "speed_km_per_s": 2.8, "lifetime_ps": 12, "percent_of_heat": 1.7}, {"branch": 3, "at": "q = (0, 0, 1/5)", "equivalent_wavevectors": 2, "frequency_cm-1": 38, "speed_km_per_s": 3.6, "lifetime_ps": 5.7, "percent_of_heat": 1.7}, {"branch": 1, "at": "q = (1/9, 0, 0)", "equivalent_wavevectors": 2, "frequency_cm-1": 19, "speed_km_per_s": 2.6, "lifetime_ps": 11, "percent_of_heat": 1.6}], "heat_capacity_weighted_anharmonic_linewidth_percent_of_frequency": 6.0, "that_linewidth_without_four_phonon_scattering_percent": 3.7, "cubic_forces_at_classical_thermal_displacements_percent_of_harmonic": 19, "four_phonon_percent_of_heat_carrying_phonons_scattering": 24, "tunnelling_percent_of_conductivity": 36}, "structure": {"cell": {"a": 5.127, "b": 7.77, "c": 8.042, "alpha": 62.46, "beta": 74, "gamma": 85.08}, "sites": [["Tm", "2i", 0.0657, 0.251, 0.5212], ["Cu", "1a", 0, 0, 0], ["Te", "2i", 0.4934, 0.7253, 0.1554], ["S", "2i", 0.2586, 0.7471, 0.7483], ["O", "2i", 0.1441, 0.7423, 0.9379], ["O", "2i", 0.1476, 0.585, 0.7354], ["O", "2i", 0.1763, 0.9237, 0.5915], ["O", "2i", 0.2491, 0.5575, 0.3911], ["O", "2i", 0.2513, 0.9273, 0.16], ["O", "2i", 0.2708, 0.1879, 0.7518], ["O", "2i", 0.4433, 0.2607, 0.2898]], "relaxed_in": "r²SCAN", "starting_structure": "a measured one from the Crystallography Open Database"}, "ground_state": {"method": "r²SCAN", "program": "our DFT code", "energy_above_hull_meV_per_atom": 0, "magnetic_order_without_4f_moments": "antiferromagnetic"}, "notes_on_the_results": {"notes": ["The direction of the lowest principal value lies 30° from b.", "The conductivity would be 26% higher without four-phonon scattering, and unchanged in the relaxation-time approximation.", "Our own correction for the longest sound waves, which phono3py's mesh samples poorly, gives 10% of the conductivity.", "The grains' walls are taken to scatter every phonon. The conductivity in grains includes 0.45 W/(m K) of tunnelling, which was calculated again with the walls' scattering added to the modes' widths. The values by axis within one grain include tunnelling.", "Tunnelling isn't calculated again for the mean values without four-phonon scattering and with one isotope of each element, but is held at 0.45 W/(m K).", "By the fitted force constants, the lowest optical mode at Γ is 76 cm⁻¹, with 44% of its kinetic energy on O (21% on O2 and 11% on O7), 39% on Tm and 12% on Te; and the lowest mode of the waves that double the cell, at q = (0, 1/2, 1/2), is 40 cm⁻¹, with 43% of its kinetic energy on Te, 28% on Tm and 19% on O. Under 40 cm⁻¹ the fit can be off by tens of cm⁻¹, and can hide a weak instability. A mode can be low because its atoms are heavy, so these shares needn't show which atom is held most loosely.", "At 600 K its phonons are strongly damped. Heat then also shifts their frequencies, which is left out, and can change the value by a third or more.", "A separate calculation of its harmonic spectrum, by frozen waves, found no imaginary mode at its own wavevectors.", "The remaining notes are on the crystal's structure and ground state.", "Without a U, the gap in r²SCAN of a compound with moments on an open d shell can be several times too narrow."]}, "run_times": {"this_property": ["Drawing of randomly displaced supercells: 7 s on 4 vCPUs (Intel Xeon).", "Our DFT code, r²SCAN single point, 74 runs (spin-polarised): from 41 s (126 atoms, 4 k-points) to 5.0 min (210 atoms, 9 k-points) on 16 vCPUs, summing to 2.2 h.", "Our DFT code, PBEsol+U single point, 3 runs (42 atoms, spin-polarised): from 28 s (3×3×3 k-mesh) to 88 s (100 k-points) on 16 vCPUs (AMD EPYC), summing to 2.6 min.", "Our DFT code, PBEsol+U search for the lowest filling of the orbitals (42 atoms, 8 k-points, spin-polarised, light settings): 54 s on 4 vCPUs (AMD EPYC).", "Our DFT code, PBEsol+U relaxation (42 atoms, 3×3×3 k-mesh, spin-polarised, 11 steps): 3.7 min on 16 vCPUs (AMD EPYC).", "Our DFT code, PBEsol+U single point with band energies, 2 runs (42 atoms, 100 k-points, spin-polarised): 2.0 min (bands at 60 k-points) and 3.0 min (bands at 98 k-points) on 16 vCPUs (AMD EPYC).", "Our DFT code, PBEsol+U DFPT permittivity and Born charges with their ground state (42 atoms, 36 k-points, 4×4×4 k-mesh for the field's response in a reduced basis, spin-polarised): 9.3 min on 32 vCPUs (AMD EPYC).", "phono3py and FourPhonon, phonon Boltzmann transport with three-phonon scattering and randomly sampled four-phonon processes, after a fit of force constants to given forces (21 atoms, 315 three-phonon q-points): 20 min on 16 vCPUs (AMD EPYC).", "Together these used 48 vCPU-hours."]}}